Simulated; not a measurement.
{"formula": "LiTi2O4", "space_group": "Fd-3m", "property": "relaxed structure and ground state", "method": {"name": "r²SCAN", "program": "VASP 6.6.1", "in_general": "The crystal is relaxed with density functional theory in VASP, a plane-wave PAW code, using r²SCAN, a meta-GGA functional, with spin. DFT starts from a learned potential's guess (PET-MAD or PET-OMat) where that lies near the starting structure, and from the starting structure too where the guess goes far. A few collinear magnetic orders are tried wherever a moment survives, and the relaxation keeps the starting symmetry unless such an order lowers it. All this is at 0 K, for perfectly ordered crystals, without zero-point energy, spin–orbit coupling, a Hubbard U or long-range dispersion forces. VASP gives the energies, forces and stresses, and our own optimiser moves the atoms and the cell, with the stress corrected for the finite cutoff.", "caveats": ["The ground state's runs didn't search the filling of the open d or f shell, so a state of lower energy, perhaps with a gap, may have been missed."]}, "values": {"volume_Å3_per_atom": 10.51, "density_g_per_cm3": 3.76, "formation_energy_eV_per_atom": -3.116, "cohesive_energy_eV_per_atom": 6.28, "band_gap_eV": 0.0, "magnetic_order": "ferromagnetic", "net_spin_moment_μB_per_formula_unit": 0.64, "largest_atomic_spin_moment_μB": 0.22}, "structure": {"origin_choice": 2, "cell": {"a": 8.381}, "sites": [["Li", "8a", 0.125, 0.125, 0.125], ["Ti", "16d", 0.5, 0.5, 0.5], ["O", "32e", 0.2625, 0.2625, 0.2625]], "relaxed_in": "r²SCAN", "starting_structure": "a measured one from the Crystallography Open Database", "before_relaxation": {"space_group": "Fd-3m", "origin_choice": 2, "cell": {"a": 8.391}, "sites": [["Li", "8a", 0.125, 0.125, 0.125], ["Ti", "16d", 0.5, 0.5, 0.5], ["O", "32e", 0.265, 0.265, 0.265]]}}, "measured": ["Measured at an unlisted temperature: a = 8.391 Å (Deschanvres et al., Materials Research Bulletin, 1971; COD 1001100). The relaxed volume is 0.4% smaller. In the measured cell, the relaxed fractional coordinates put every atom within 0.04 Å of its measured place."], "notes_on_the_results": {"notes": ["Relaxed LiTi₂O₄: space group Fd-3m, 14 atoms in the primitive cell, 10.51 Å³ per atom, 3.76 g/cm³", "Neighbours: Li has 4 O at 2.00 Å [LiO₄ tetrahedron]. Ti has 6 O at 2.00 Å [TiO₆ octahedron, angles 84 to 96°]. O has 1 Li at 2.00 Å and 3 Ti at 2.00 Å. The shortest Ti–Ti distance is 2.96 Å, Li–Ti 3.47 Å and Li–Li 3.63 Å.", "Formation energy: −3.116 eV per atom, from bcc Li (space group Im-3m), ω-Ti (space group P6/mmm, lower in r²SCAN than its usual form) and O₂ molecules.", "Magnetism: undecided, since the lowest states are too close to rank with confidence. One has no moments, and the results here are for another, which is ferromagnetic, with a net moment of 0.64 μB per formula unit (μ₀M = 0.102 T). The moments within atomic spheres, whose radii are about 0.4 of each atom's shortest bond and so grow with it, are Ti 0.22 μB.", "This is the lowest state found from five collinear starts. On the structure relaxed from parallel spins, rougher runs with fewer k-points give the states these energies in meV per Ti: parallel, −1.6; no moments, 0. With the full k-points, and relaxed only where that promised a gain, the best other state lies 3.5 meV per Ti higher.", "Band gap (r²SCAN): none, so it is a metal. Its electrons could fill whole bands, but these overlap the next by at least 0.74 eV. The density of states at the Fermi level, averaged over about 0.1 eV, is 0.27 per eV per atom. Its spin polarisation is 25%, in favour of the majority spin."]}, "run_times": {"this_calculation": ["VASP, r²SCAN single point, 9 runs: from 92 s (14 atoms, 5×5×5 k-mesh, light settings) to 16 min (28 atoms, 64 k-points, spin-polarised, light settings) on 4 vCPUs, summing to 54 min.", "The learned potential PET-OMat, finite-difference Hessian to precondition DFT's relaxation (14 atoms): 8 s on 4 vCPUs (AMD EPYC).", "VASP, r²SCAN relaxation (14 atoms, 5×5×5 k-mesh, 6 steps): 6.2 min on 16 vCPUs (Intel Xeon).", "VASP, r²SCAN single point with band energies (14 atoms, 7×7×7 k-mesh, bands at 47 k-points, spin-polarised): 5.3 min on 16 vCPUs (Intel Xeon).", "Together these used 6.7 vCPU-hours."]}}